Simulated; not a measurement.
{"formula": "SrIrAs2", "space_group": "R-3m", "property": "orbital make-up of the electronic states", "method": {"name": "r²SCAN, with Löwdin's projections of the states", "program": "our DFT code", "known_error": "In our tests on 61 crystals, our DFT code and VASP agreed within 0.05 eV on a centre and 1 point on a share nine times in ten, but another choice of orbitals often changes a share by 10 to 60% of itself, and typically moves a centre by 0.1 eV, or by 0.3 for an early metal's d and 0.7 for a metal's p."}, "notes": ["Our DFT code projects the states on free atoms' orbitals, made orthogonal by Löwdin's method, and our own script averages over energy, so counts and shares are approximate.", "A shell's centre is the mean energy of the middle 80% of its filled states, over all its element's atoms, and its marks are the means around their 10% and 90% points. Its count includes its share of the bonds, so a formally empty shell has one too.", "Energies are from the Fermi level, and states are counted down to −12 eV, or −17 for As 4s and As 4p. A shell may have gaps between its marks, so its centre is a mean and needn't be a level. Weight in a distant band can pull a mark far out, and the centre too.", "Densities of states are of both spins, and are converged to about 5%, except beside narrow peaks and in dips. Those at the Fermi level are averaged over about 0.1 eV, so beside a steep edge they take in its tail.", "The rest of the states lies in shells that aren't named, such as most elements' outer s, or in no orbital, as between the atoms. Most metals' empty p shells aren't projected on, so their neighbours' counts and shares take in part of that weight.", "The empty d shell of Sr is projected on for the shares, and not for the counts.", "The d shell of Sr is wide enough to take in part of the neighbours' states, so its weight at the Fermi level can be too high.", "These states are calculated without spin–orbit coupling, which would split Ir 5d."], "values": {"filled_shells": {"Ir 5d": {"electrons_per_atom": 8.1, "centre_eV": -2.83, "lower_mark_eV": -5.5, "upper_mark_eV": -0.9}, "As 4s": {"electrons_per_atom": 1.7, "centre_eV": -11.3, "lower_mark_eV": -12.9, "upper_mark_eV": -6.8}, "As 4p": {"electrons_per_atom": 3.8, "centre_eV": -3.47, "lower_mark_eV": -6.0, "upper_mark_eV": -0.7}}, "states_at_the_fermi_level_per_eV_per_atom": 0.4, "mean_states_per_eV_per_atom_in_ranges_from_the_fermi_level": {"−1.5 to 0 eV": 0.64, "−0.3 to 0 eV": 0.36, "0 to 0.3 eV": 0.5, "0 to 1.5 eV": 0.21}, "shares_at_the_fermi_level_percent": {"As 4p": 55, "Ir 5d": 20, "Sr 4d": 16, "As 4s": 4, "the rest": 6}, "states_at_the_fermi_level_per_eV_per_atom_of_its_element": {"Sr 4d": 0.25, "Ir 5d": 0.33, "As 4s": 0.029, "As 4p": 0.44}}, "structure": {"cell": {"a": 4.104, "c": 17.393}, "sites": [["Sr", "3a", 0, 0, 0], ["Ir", "3b", 0, 0, 0.5], ["As", "6c", 0, 0, 0.2207]], "relaxed_in": "r²SCAN", "starting_structure": "a calculated one from the Alexandria database"}, "ground_state": {"method": "r²SCAN", "program": "our DFT code", "energy_above_hull_meV_per_atom": 99, "magnetic_order": "none"}, "notes_on_the_results": {"notes": ["Within 1.5 eV of the Fermi level the density of states, per eV and atom and averaged over about 0.1 eV, is highest (0.78) at −1.10 eV. It stays above half of that from −2.38 to −0.23 eV, which reaches beyond those 1.5 eV. Unaveraged, it is under 0.002, as in a gap or a very light band, from about +0.76 to +1.06 eV.", "The remaining notes are on the crystal's structure and ground state.", "Another structure of this formula, one from Alexandria in space group Cmcm, lies 45 meV per atom below the crystal."]}, "run_times": {"this_property": ["Our DFT code, r²SCAN single point with density of states, 2 runs (4 atoms, 10×10×10 k-mesh, 19×19×19 k-mesh for the density of states): 14 to 22 s each on 16 vCPUs.", "Of these, the runs added for the analysis of the shells (methods run: r²SCAN) used 3.7 vCPU-minutes.", "Of these, the runs added for the analysis of the Fermi level (methods run: r²SCAN) used 5.9 vCPU-minutes.", "A calculation may also rest on runs that weren't added for it."]}}